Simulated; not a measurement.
{"formula": "VCrRuSi", "space_group": "F-43m", "property": "orbital make-up of the electronic states", "method": {"name": "r²SCAN, with Löwdin's projections of the states", "program": "our DFT code", "known_error": "In our tests on 61 crystals, our DFT code and VASP agreed within 0.05 eV on a centre and 1 point on a share nine times in ten, but another choice of orbitals often changes a share by 10 to 60% of itself, and typically moves a centre by 0.1 eV, or by 0.3 for an early metal's d and 0.7 for a metal's p."}, "notes": ["Our DFT code projects the states on free atoms' orbitals, made orthogonal by Löwdin's method, and our own script averages over energy, so counts and shares are approximate.", "A shell's centre is the mean energy of the middle 80% of its filled states, over all its element's atoms, and its marks are the means around their 10% and 90% points. Its count includes its share of the bonds, so a formally empty shell has one too.", "Energies are from the Fermi level, and states are counted down to −12 eV, or −17 for V 3d, Cr 3d and Si 3p. A shell may have gaps between its marks, so its centre is a mean and needn't be a level. Weight in a distant band can pull a mark far out, and the centre too.", "Densities of states are of both spins, and are converged to about 5%, except beside narrow peaks and in dips. Those at the Fermi level are averaged over about 0.1 eV, so beside a steep edge they take in its tail.", "The rest of the states lies in shells that aren't named, such as most elements' outer s, or in no orbital, as between the atoms. Most metals' empty p shells aren't projected on, so their neighbours' counts and shares take in part of that weight.", "The remaining notes are on the crystal's structure and ground state.", "r²SCAN puts the magnetic metals Cr, Fe and Co too low in energy beside many of their compounds, so one that has been made can seem unstable, most of all where that element is among its competing phases.", "r²SCAN can give a metal moments that are too large, or that the real one lacks, and can choose the wrong order."], "values": {"filled_shells": {"V 3d": {"electrons_per_atom": 3.8, "centre_eV": -2.68, "lower_mark_eV": -5.3, "upper_mark_eV": -0.9}, "Cr 3d": {"electrons_per_atom": 5.3, "centre_eV": -2.12, "lower_mark_eV": -5.0, "upper_mark_eV": -0.5}, "Ru 4d": {"electrons_per_atom": 7.4, "centre_eV": -3.58, "lower_mark_eV": -5.8, "upper_mark_eV": -1.5}, "Si 3p": {"electrons_per_atom": 2.9, "centre_eV": -4.71, "lower_mark_eV": -6.5, "upper_mark_eV": -2.0}}, "states_at_the_fermi_level_per_eV_per_atom": 0.43, "mean_states_per_eV_per_atom_in_ranges_from_the_fermi_level": {"−1.5 to 0 eV": 0.63, "−0.3 to 0 eV": 0.36, "0 to 0.3 eV": 0.5, "0 to 1.5 eV": 1.0}, "shares_at_the_fermi_level_percent": {"Cr 3d": 51, "Ru 4d": 22, "V 3d": 18, "Si 3p": 2, "the rest": 8}, "states_at_the_fermi_level_per_eV_per_atom_of_its_element": {"V 3d": 0.3, "Cr 3d": 0.88, "Ru 4d": 0.38, "Si 3p": 0.031}}, "structure": {"cell": {"a": 5.845}, "sites": [["V", "4a", 0, 0, 0], ["Cr", "4c", 0.25, 0.25, 0.25], ["Ru", "4d", 0.75, 0.75, 0.75], ["Si", "4b", 0.5, 0.5, 0.5]], "relaxed_in": "r²SCAN", "starting_structure": "a calculated one from the Open Quantum Materials Database"}, "ground_state": {"method": "r²SCAN", "program": "our DFT code", "energy_above_hull_meV_per_atom": 34, "magnetic_order": "ferrimagnetic"}, "notes_on_the_results": {"notes": ["Within 1.5 eV of the Fermi level the density of states, per eV and atom and averaged over about 0.1 eV, is highest (2.25) at +1.20 eV. Within 1.5 eV of the Fermi level it is lowest (0.36) at −0.15 eV."]}, "run_times": {"this_property": ["Our DFT code, r²SCAN single point with density of states (4 atoms, 11×11×11 k-mesh, 19×19×19 k-mesh for the density of states, spin-polarised): 50 s on 4 vCPUs (AMD EPYC)."]}}